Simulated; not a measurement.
{"formula": "YHfIr", "space_group": "Pnma", "property": "Mössbauer parameters", "of": {"nucleus": "193Ir"}, "method": {"name": "r²SCAN", "program": "dft", "known_error": "These runs use's own PAW data, which differ from the ground state's."}, "notes": ["Spin–orbit coupling is left out, which can move the gradients at and beside Hf and Ir. In our tests it moved some heavy elements' by next to nothing, and Bi's in Bi₂Se₃ by over half."], "values": {"sites": {"Ir": {"isomer_shift_mm_per_s": 2.39, "quadrupole_splitting_mm_per_s": 4.74, "Vzz_1e21_V_per_m2": 29.6, "asymmetry": 0.49, "Vzz_axis": "at 15° to its shortest bond (to Hf)"}}}, "structure": {"cell": {"a": 7.022, "b": 4.546, "c": 8.286}, "sites": [["Y", "4c", 0.0139, 0.25, 0.1779], ["Hf", "4c", 0.141, 0.25, 0.5731], ["Ir", "4c", 0.2702, 0.25, 0.9082]], "relaxed_in": "r²SCAN", "starting_structure": "a guess, made by putting other elements into another crystal's structure, and relaxing or resizing it with learned potentials"}, "ground_state": {"method": "r²SCAN", "program": "dft", "energy_above_hull_meV_per_atom": 0, "magnetic_order": "none"}, "notes_on_the_results": {"notes": ["The parameters are for atoms at rest. Velocities are for the γ ray of 73 keV. The splitting has the sign of eQVzz, for the ground level's tabulated quadrupole moment Q of +751 mb (Stone, IAEA, INDC(NDS)-0833, 2021).", "By Löwdin's projections in the DFT code, Ir's d orbitals hold 8.02 electrons, and dxy + dx²−y² − (dxz + dyz)/2 − dz² is −0.02, with z along the axis of Vzz. These counts move charge from anions to cations, so they compare only between sites with like neighbours, and to about 0.03 electron. A positive imbalance makes Vzz more positive, but uneven p orbitals, which aren't counted, often outweigh it.", "The isomer shift is against Ir metal, from the density at the nucleus by a straight line that is fitted to the measured shifts of 7 sites. So few sites make the known error itself unsure, and five of them are complex ions, which we calculated in salts of our own choice."]}, "run_times": {"this_property": ["r²SCAN single point with electric field gradients (12 atoms, 672 k-points): 2.4 min on 4 vCPUs (Intel Xeon).", "r²SCAN single point with electric field gradients on a coarser k-mesh as a check (12 atoms, 320 k-points): 99 s on 4 vCPUs (Intel Xeon).", "r²SCAN single point (12 atoms, 320 k-points): 59 s on 4 vCPUs (AMD EPYC).", "Together these used 20 vCPU-minutes."]}}